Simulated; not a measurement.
{"formula": "CuAlSe2", "space_group": "P-4m2", "property": "Seebeck coefficient against doping and temperature", "of": {"carriers": "holes"}, "method": {"name": "Boltzmann equation at a constant relaxation time, on r²SCAN's bands with spin–orbit coupling and without rVV10", "program": "The DFT code and BoltzTraP2 26.3.1", "known_error": "In our only tests with gaps over 1 eV in r²SCAN, on three oxides and TiCoSb, whose gaps reach 2.2 eV, it fell short of all 14 measured coefficients, typically by a third."}, "notes": ["BoltzTraP2 interpolated the bands from 193 k-points that symmetry leaves distinct, and misses further points near the edges by about 1 meV.", "Each mass is that of one parabolic band with as many holes and the same conductivity or Seebeck coefficient.", "The values without an axis are for grains of all orientations side by side.", "While one sign of carrier conducts, the coefficient depends on how the relaxation time changes with energy, and not on its length. The second set of values has scattering in proportion to the density of states, which in doped crystals missed measurements by more, nearly always falling short, and sometimes had the wrong sign.", "Doping only moves the Fermi level in the static crystal's bands, which is crude at 10²¹ per cm³. Phonon drag and polarons are left out, and whether the crystal can be so doped or so heated isn't calculated.", "The remaining notes are on the crystal's structure and ground state.", "r²SCAN+rVV10 puts Cu's and Ag's filled d levels too high, so such a compound's gap is typically 0.6 to 1.1 eV too narrow, and can close."], "caution": "Some of these results are doubtful; see the notes after them.", "structure": {"cell": {"a": 3.868, "c": 5.691}, "sites": [["Cu", "1a", 0, 0, 0], ["Al", "1b", 0.5, 0.5, 0], ["Se", "2g", 0, 0.5, 0.2667]], "relaxed_in": "r²SCAN+rVV10", "starting_structure": "a calculated one from the Alexandria database"}, "values": {"net_doping_per_cm3": [1e+18, 1e+19, 1e+20, 1e+21], "seebeck_coefficient_microvolt_per_K": {"300 K": [497, 308, 159, 58], "600 K": [640, 444, 258, 112], "900 K": [716, 519, 325, 158]}, "seebeck_coefficient_with_scattering_by_density_of_states_microvolt_per_K": {"300 K": [381, 194, 71, 17], "600 K": [520, 324, 152, 42], "900 K": [601, 405, 218, 76]}, "seebeck_coefficient_by_axis_microvolt_per_K": {"a": {"300 K": [496, 308, 161, 60], "600 K": [644, 447, 262, 117], "900 K": [722, 524, 331, 164]}, "c": {"300 K": [498, 308, 151, 46], "600 K": [622, 425, 238, 82], "900 K": [682, 484, 290, 114]}}, "conductivity_over_relaxation_time_1e18_per_ohm_m_s": {"300 K": [0.038, 0.37, 3.4, 28], "600 K": [0.032, 0.32, 3.1, 26], "900 K": [0.028, 0.28, 2.7, 24]}, "conductivity_over_relaxation_time_by_axis_1e18_per_ohm_m_s": {"a": {"300 K": [0.047, 0.46, 4.2, 37], "600 K": [0.041, 0.4, 3.9, 34], "900 K": [0.036, 0.36, 3.5, 32]}, "c": {"300 K": [0.018, 0.18, 1.7, 11], "600 K": [0.015, 0.15, 1.4, 9.7], "900 K": [0.011, 0.11, 1.1, 8.0]}}, "undoped_seebeck_coefficient_microvolt_per_K": {"900 K": -486}, "undoped_seebeck_coefficient_with_scattering_by_density_of_states_microvolt_per_K": {"900 K": -841}, "undoped_seebeck_coefficient_by_axis_microvolt_per_K": {"a": {"900 K": -442}, "c": {"900 K": -647}}, "undoped_conductivity_over_relaxation_time_1e18_per_ohm_m_s": {"900 K": 0.00046}, "undoped_conductivity_over_relaxation_time_by_axis_1e18_per_ohm_m_s": {"a": {"900 K": 0.00055}, "c": {"900 K": 0.00029}}, "undoped_carriers_of_each_sign_per_cm3": {"900 K": 3600000000000000.0}, "fermi_level_below_the_valence_band_top_eV": {"300 K": [-0.07, -0.01, 0.07, 0.23], "600 K": [-0.23, -0.11, 0.02, 0.21], "900 K": [-0.42, -0.24, -0.05, 0.18]}, "conductivity_mass_in_electron_masses": {"300 K": [0.75, 0.76, 0.83, 1.0], "600 K": [0.88, 0.89, 0.91, 1.1], "900 K": [1.0, 1.0, 1.0, 1.2]}, "seebeck_mass_in_electron_masses": {"300 K": [1.0, 1.1, 1.4, 2.0], "600 K": [1.6, 1.6, 1.7, 2.1], "900 K": [1.9, 1.9, 1.9, 2.2]}, "highest_power_factor_over_relaxation_time_1e10_W_per_m_K2_s": {"300 K": 11, "600 K": 33, "900 K": 60}, "doping_at_that_power_factor_per_cm3": {"300 K": 4e+20, "600 K": 9e+20, "900 K": 1e+21}, "seebeck_coefficient_at_that_power_factor_microvolt_per_K": {"300 K": 96, "600 K": 118, "900 K": 158}, "with_a_coefficient_of_at_least_100_microvolt_per_K": {"highest_power_factor_over_relaxation_time_1e10_W_per_m_K2_s": {"300 K": 11}, "doping_at_that_power_factor_per_cm3": {"300 K": 3e+20}, "seebeck_coefficient_at_that_power_factor_microvolt_per_K": {"300 K": 101}}, "gap_of_these_bands_eV": 1.51}, "ground_state": {"method": "r²SCAN+rVV10", "program": "dft", "energy_above_hull_meV_per_atom": 100, "magnetic_order": "none"}, "notes_on_the_results": {"notes": ["The bands have a gap of 1.51 eV, against a gap of 1.57 eV without spin–orbit coupling.", "Within 0.3 eV of their top, the valence bands have maxima at Γ (one valley) and at Γ (one valley, 0.10 eV lower).", "The undoped values hang on the gap, and the coefficient above all on the assumption that electrons and holes have the same relaxation time. At 900 K they hold only for a perfect crystal, since a real one's defects can outnumber so few carriers. At 900 K the coefficient can be tens of μV/K off, since the sums count no state over 18 kT from the Fermi level. At 300 and 600 K the gap is too wide for the sums to give them.", "The highest power factor is sought among the dopings of 10¹⁷ to 10²¹ per cm³ that give the coefficient the carriers' own sign, and leave the Fermi level within 0.5 eV of the gap. At 900 K it is still rising at one of those limits. At 300 K its coefficient is under 100 μV/K in size, so the carriers' own conduction of heat would leave a poor thermoelectric.", "The remaining notes are on the crystal's structure and ground state.", "The crystal lies 100 meV per atom above another structure of this formula, a measured one (COD 1542202) in space group I-42d."]}, "run_times": {"this_property": ["r²SCAN single point, 2 runs (4 atoms): 10 s (100 k-points) and 10 s (490 k-points) on 4 vCPUs (AMD EPYC).", "r²SCAN single point with band energies, 2 runs (4 atoms, 100 k-points): 4 s (bands at 3 k-points) and 6 s (bands at 88 k-points) on 4 vCPUs (AMD EPYC).", "r²SCAN+SOC single point with band energies, 3 runs (4 atoms, 100 k-points): from 15 s (bands at 60 k-points) to 22 s (bands at 90 k-points) on 4 vCPUs (AMD EPYC), summing to 55 s.", "BoltzTraP2, band interpolation and Boltzmann transport (4 atoms, 12 bands, 193 irreducible k-points): 6 s on 4 vCPUs (AMD EPYC).", "BoltzTraP2, band interpolation and search for valleys (4 atoms, 12 bands, 193 irreducible k-points): 3 s on 4 vCPUs (AMD EPYC).", "Together these used 6.3 vCPU-minutes."]}}